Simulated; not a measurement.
{"property": "adsorption energy beyond DFT", "adsorbate": "AlMe2Cl", "adsorbate_name": "chlorodimethylaluminium", "adsorbate_formula": "C2H6AlCl", "surface": "bare α-Al₂O₃(0001)", "series": ["Adsorption of the methylaluminium chlorides on bare α-Al₂O₃(0001), changing the number of Cl", "Adsorption of compounds of Al on bare α-Al₂O₃(0001), changing the ligands", "Adsorption of AlMe2Cl on bare oxides, changing the oxide", "Adsorption of AlMe2Cl on bare Al₂O₃, changing its form and face", "Adsorption of AlMe2Cl on α-Al₂O₃(0001), changing how the surface is ended"], "definition": "The energy of the slab with one adsorbate, less those of the relaxed clean slab and the free adsorbate, so that a negative one means binding. It has no zero-point, thermal or spin–orbit term.", "slab": "The slab was cut from the bulk crystal, with 4 Al–O₃–Al layers, of which the lowest is held. Its back is bare and relaxed. Its cell has 56 Al and 84 O, and one adsorbate on one side, which is 0.73 per nm².", "structures": "A value beyond DFT is from single points on r²SCAN+rVV10's lattice and structures, and not at its own minimum. The structure with the adsorbate is the lowest found in which it stays whole, from poses that learned potentials proposed. Its Al is bonded to 3 O of the surface; its Cl is bonded to 1 Al of the surface; 2 of its C are each bonded to 1 Al of the surface.", "methods": {"RPA": "Exact exchange and the RPA's correlation on PBEsol's orbitals, with PAW, cutoffs of 570 eV for the orbitals and 200 eV for the response, and the DFT code's own corrections for that cutoff and for the mesh. It takes the whole slab, without spin, in a cell 20 Å high, with the Γ point, and the free adsorbate in a box. rSE adds renormalised single excitations.", "the functionals": "Plane-wave PAW DFT, with a dipole correction and Gaussian smearing of 0.01 eV, extrapolated to none. r²SCAN+rVV10 relaxed the slabs at a cutoff of 570 eV with the Γ point. rev-vdW-DF2, RPBE-D3, HSE06-D3 and ωB97M-V are self-consistent single points on those structures, at 510 eV (570 for ωB97M-V). D3 is the dftd3 library's, with zero damping for RPBE and Becke–Johnson damping for HSE06. The free adsorbate is in a box, at Γ, relaxed from a conformer that the learned potential OrbMol chose. The DFT code's cutoffs are the middle of a smooth edge, and its single points have its search for lower electronic states. The slab's runs have no spin, and that with the adsorbate was tested for a magnetic state."}, "known_errors": {"beyond DFT": "This sort of face and adsorbate is unchecked against measurements. Against 25 measured energies of small molecules on bare MgO, TiO₂ and ZnO, RPA+rSE erred by 0.15 eV (24%) on average, nearly all by binding too strongly, which met our marks; RPA erred by 0.09 eV (15%) on average, which met our marks; r²SCAN+rVV10 erred by 0.12 eV (20%) in the same cases. In 76 adsorptions on covalent faces, mostly weak ones (with a median of 0.4 eV), correcting a cluster to CCSD(T) moved RPA+rSE by 0.03 eV (6%) on average, and the RPA alone lay 0.09 eV (17%) from the result. In tests of convergence alone, a finer mesh or a higher response cutoff moved the RPA by 0.01 eV (1%) on average.", "the functionals": "Against 25 measured energies of small molecules on bare MgO, TiO₂ and ZnO, r²SCAN+rVV10 passed our check. It missed them by 0.12 eV on average (20% of their mean), always binding too strongly, and changes between like cases by 0.08 eV (23%). The other methods' errors in the energies were 9% in rev-vdW-DF2, 17% in RPBE-D3, 24% in HSE06-D3 and 19% in ωB97M-V. None of those adsorbates had Al or Cl, so this case counts as unchecked. In 76 adsorptions of molecules on silicon and, less often, its oxide and nitride, mostly weak ones, the mean differences from our values corrected to CCSD(T) were 8% (0.05 eV) for r²SCAN+rVV10, 10% for rev-vdW-DF2, 12% for ωB97M-V, 15% for RPBE-D3 and 17% for HSE06-D3. In 70 random cases, two searches that were at least as thorough as this one differed by over 0.05 eV in five (by up to 1.2 eV, or about 50%), and in a sixth only one of them found a minimum with the molecule whole. So a lower structure is missed in a few per cent or more. In 25 cases, 1.3 to 2 times the area moved the energy by 0.02 eV on average (1%), and 0.19 at most. In 27 cases on nine crystalline faces, a slab half as thick again moved it by 0.01 eV on average (1%) and 0.08 at most, but on rutile TiO₂(110) the thickness moved it by up to 0.3 eV (12%)."}, "notes": ["The energies count from a single molecule, but its vapour can be largely dimers or larger clusters, from which it would bind less strongly."], "adsorption_energy_eV": {"RPA+rSE": -4.14, "RPA": -3.97, "r²SCAN+rVV10": -4.46, "rev-vdW-DF2": -4.02, "RPBE-D3": -3.88, "HSE06-D3": -4.56, "ωB97M-V": -4.36}, "agreement": "All the methods agree on the sign.", "parts_of_RPA+rSE_eV": {"without_correlation": -2.71, "RPA_correlation": -1.26, "single_excitations": -0.17}, "structure": {"about": "In Å, from the slab's nearest atom, with z along the outward normal.", "cell_ang": [[12.576, 0.0, 0.0], [-6.288, 10.891, 0.0], [0.0, 0.0, 28.0]], "adsorbate": ["Al 1.01 0.86 1.30", "C -0.40 2.02 2.50", "H -0.84 3.04 2.60", "H 0.29 2.06 3.35", "H -1.23 1.36 2.75", "C 0.81 -0.99 2.51", "H 0.17 -1.89 2.66", "H 0.44 -0.38 3.33", "H 1.81 -1.33 2.76", "Cl 2.96 1.51 2.66"], "nearest_atoms_of_the_slab": ["O 0.00 0.00 0.00", "O 0.92 2.31 0.04", "O 2.45 0.39 0.09", "Al -0.67 2.92 0.56", "Al 0.27 -1.67 0.58", "Al 3.83 1.45 0.57", "Al 1.13 0.91 -1.38", "O -1.93 1.92 -0.01", "O 1.78 -2.26 0.01", "O -0.92 4.55 0.09", "O -1.01 -2.70 0.08", "O 3.55 3.03 -0.01", "Al -1.57 0.40 -0.86", "Al 2.91 -1.17 -0.82", "Al 2.05 3.48 -0.84", "O 5.35 0.84 0.07", "O -2.66 -0.70 0.07", "O 4.42 -1.58 0.08", "O -0.46 1.35 -2.16", "O 1.54 -0.69 -2.14", "O -3.58 3.93 0.07", "O 2.31 2.05 -2.15", "O 0.86 -4.69 0.08"]}, "run_times": ["the RPA on PBEsol's orbitals, in the DFT code (150 atoms): 52 s on one H200.", "the RPA on PBEsol's orbitals, in the DFT code (140 atoms): 59 s on one H100.", "the RPA on PBEsol's orbitals, for the free adsorbate, in the DFT code (10 atoms): 28 s on one H100."]}